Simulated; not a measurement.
{"formula": "K2YbMoO4(PO4)", "space_group": "Ibca", "property": "Bader charges", "method": {"name": "r²SCAN, with Bader's analysis of the density", "program": "our DFT code", "known_error": "In our tests on over 100 crystals, our DFT code's and VASP's mean charges of an element differed by 0.01 e in the median, and by about 0.3 e at most, in perchlorates, where our DFT code's match a calculation with all the electrons."}, "notes": ["Sites are numbered by element in the order of the structure's list, and are given only where an element's atoms differ by 0.05 e or more.", "A Bader charge is not an oxidation state: in a salt it's usually smaller, and in an alloy it also counts how the atoms share the space.", "Our own script averages the atoms' charges, and gives any maximum of the density on a bond between two like atoms of a non-metal or metalloid to those atoms.", "The values leave out spin–orbit coupling.", "The remaining notes are on the crystal's structure and ground state.", "r²SCAN binds trivalent Yb too weakly, by about 0.6 eV for each Yb atom beyond its usual error, and divalent YbCl₂ by 0.4, in our tests against measurement. It also puts Yb's filled 4f levels too high, which narrows the gap of a compound of divalent Yb or closes it.", "Beside the open 4f shell of trivalent Ce, Eu or Yb, the gap in r²SCAN usually opens at the 4f levels, and was 4 to 8 times too narrow in our tests on five oxides.", "With spin–orbit coupling a gap in r²SCAN is usually too narrow, so it needn't be nearer the real one than the gap without.", "r²SCAN can choose the wrong magnetic order, or give one to a crystal that really has none."], "caution": "The crystal's structure or ground state is in some doubt; see the notes after the results.", "structure": {"cell": {"a": 6.822, "b": 12.049, "c": 19.653}, "sites": [["K", "16f", 0.032, 0.0816, 0.1562], ["Yb", "8d", 0.25, 0.3251, 0], ["Mo", "8e", 0, 0.25, 0.3364], ["P", "8d", 0.25, 0.0696, 0], ["O", "16f", 0.0565, 0.1345, 0.7858], ["O", "16f", 0.0756, 0.151, 0.0081], ["O", "16f", 0.211, 0.221, 0.3873], ["O", "16f", 0.2304, 0.007, 0.5617]], "relaxed_in": "r²SCAN", "starting_structure": "a calculated one from the Materials Project"}, "values": {"mean_charges_e": {"K": 0.89, "Yb": 2.26, "Mo": 2.7, "P": 3.87, "O": -1.33}, "charges_of_unlike_sites_e": {"O1": -1.06, "O2": -1.56, "O3": -1.13, "O4": -1.56}, "mean_basin_volumes_Å3": {"K": 20.2, "Yb": 11.7, "Mo": 11.4, "P": 2.7, "O": 16.7}}, "ground_state": {"method": "r²SCAN", "program": "our DFT code", "energy_above_hull_meV_per_atom": 0, "magnetic_order": "ferromagnetic", "kind_of_order_is_decided_in_this_method": false}, "notes_on_the_results": {"notes": ["The remaining notes are on the crystal's structure and ground state.", "The magnetic order is undecided, since the lowest states are too close to rank with confidence.", "The gap depends on the order: in r²SCAN and on the same k-points, another state, with opposed spins and no net moment, has a gap that is 0.06 eV wider.", "The ground state's band edges weren't searched for again with spin–orbit coupling, so its gap with that may be too wide."]}, "run_times": {"this_property": ["Our DFT code, r²SCAN single point with Bader charges (52 atoms, 48 k-points, spin-polarised): 3.9 min on 16 vCPUs (AMD EPYC)."]}}